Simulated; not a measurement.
{"formula": "HgNi2TeO6", "space_group": "R3", "property": "electric field gradients and quadrupole couplings", "method": {"name": "r²SCAN+U (U = 2.4 eV on Ni)", "program": "our DFT code", "known_error": "These runs use our DFT code's usual PAW data, as the ground state did."}, "notes": ["The gradients are for atoms at rest. Vzz is the tensor's principal value of largest size. A coupling is the size of eQVzz/h, for the isotope's tabulated quadrupole moment Q (Stone, IAEA, INDC(NDS)-0833, 2021). A site's number counts its element's sites in the structure's order.", "Spin–orbit coupling is left out, which can move the gradients at and beside Hg and Te. In our tests it moved some heavy elements' by next to nothing, and Bi's in Bi₂Se₃ by over half.", "We haven't compared a gradient at Hg with measurement, so the known error doesn't cover it.", "The gradients are those of the magnetic state, whose order, uneven filling of the orbitals or slight distortion can give a site a gradient or an asymmetry that the structure's symmetry forbids. Where it makes a site's atoms differ, the largest is given. An NQR line leaves out the hyperfine field of that order, which would split it.", "The remaining notes are on the crystal's structure and ground state.", "In our tests on oxides of divalent Mn or Ni, the gap in r²SCAN with a U was mostly too narrow, by up to 1.8 eV.", "r²SCAN+U can choose the wrong magnetic order, or give one to a crystal that really has none."], "structure": {"cell": {"a": 5.296, "c": 14.253}, "sites": [["Hg", "3a", 0, 0, 0], ["Ni", "3a", 0, 0, 0.2215], ["Ni", "3a", 0, 0, 0.7378], ["Te", "3a", 0, 0, 0.5361], ["O", "9b", 0.0145, 0.3423, 0.1397], ["O", "9b", 0.082, 0.7176, 0.2944]], "relaxed_in": "r²SCAN+U (U = 2.4 eV on Ni)", "starting_structure": "a calculated one from the Alexandria database"}, "values": {"sites": {"Hg": {"Vzz_1e21_V_per_m2": 34.1, "asymmetry": 0.0, "Vzz_axis": "along c", "isotope": "201Hg", "quadrupole_coupling_size_MHz": 319, "highest_NQR_line_MHz": 159}, "Ni1": {"Vzz_1e21_V_per_m2": 0.45, "asymmetry": 0.0, "isotope": "61Ni", "quadrupole_coupling_size_MHz": 1.77, "highest_NQR_line_MHz": 0.885}, "Ni2": {"Vzz_1e21_V_per_m2": 0.59, "asymmetry": 0.0, "isotope": "61Ni", "quadrupole_coupling_size_MHz": 2.31, "highest_NQR_line_MHz": 1.16}, "Te": {"Vzz_1e21_V_per_m2": 2.8, "asymmetry": 0.0}, "O1": {"Vzz_1e21_V_per_m2": 12.0, "asymmetry": 0.51, "isotope": "17O", "quadrupole_coupling_size_MHz": 7.44, "highest_NQR_line_MHz": 2.13}, "O2": {"Vzz_1e21_V_per_m2": 7.53, "asymmetry": 0.4, "isotope": "17O", "quadrupole_coupling_size_MHz": 4.66, "highest_NQR_line_MHz": 1.36}}}, "ground_state": {"method": "r²SCAN+U", "program": "our DFT code", "energy_above_hull_meV_per_atom": 32, "magnetic_order": "ferrimagnetic"}, "notes_on_the_results": {"notes": ["The gradient at Ni1 and Ni2 is less sure than the known error says. In our repeats of gradients over 0.3 × 10²¹ V/m² that passed our other checks, our DFT code's and VASP's sizes differed by over a quarter at 17 of 48 sites of Ni, against 4% of the sites of most other elements.", "The remaining notes are on the crystal's structure and ground state.", "Its opposed Ni moments are equal, as in an antiferromagnet, and it counts as ferrimagnetic only because no symmetry relates their sites."]}, "run_times": {"this_property": ["Our DFT code, r²SCAN+U single point with electric field gradients (10 atoms, 7×7×7 k-mesh, spin-polarised): 42 s on 4 vCPUs (Intel Xeon)."]}}